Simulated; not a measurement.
{"formula": "K2Dy4Cu4Se9", "space_group": "C2/m", "property": "relaxed structure and formation energy", "method": {"name": "r²SCAN", "program": "our DFT code", "known_error": "On compounds of trivalent lanthanides with 4f in the core in our tests, it missed measured volumes by 1.5% and five formation enthalpies by 0.1 eV per atom on average. Its competing phases and elements may have used any of our builds. Put on one zero, their energies agreed within 0.13 meV per atom in nine of ten, but about one magnetic run in fifty ended in another state."}, "notes": ["A learned potential took the relaxation's first steps, and DFT finished it. No distortion of lower symmetry was looked for, except any that an order of spins or orbitals brings, so the crystal may be unstable against one.", "The hull is built from a list of measured and predicted phases of these elements, in the same method. Most of those were relaxed by a learned potential and then loosely by DFT, which in a few left the potential's cell as it was.", "A label such as Dy1 counts that element's sites, in the structure's order.", "The formation energy is relative to bcc K, hcp Dy (taken without spin, though weak 5d moments would lower that metal by about 20 meV per atom in r²SCAN with 4f frozen), fcc Cu and trigonal Se.", "Our list of phases has no other structure of this formula, so none was compared.", "Dy is calculated as trivalent, with its 4f electrons held in the core, so their moment and levels are left out. Its PAW file is pslibrary's, regenerated with an added f projector that was set by agreement with VASP.", "Holding 4f in the core leaves false steps in formation energy from one lanthanide to the next. The energy above the hull mostly cancels these steps. A frozen 4f shell overstates the lanthanides' contraction. In our r²SCAN tests against measured cells, insulators' volumes were typically 2% too large with Pr or Nd and 1 to 2% too small with Dy to Tm, against 0.5% too large with Y, La or Lu.", "r²SCAN puts Cu's and Ag's filled d levels too high, so such a compound's gap is typically 0.6 to 1.1 eV too narrow, and can close."], "values": {"formation_energy_eV_per_atom": -1.51, "energy_above_hull_meV_per_atom": 5, "band_gap_eV": 0.94, "gap_is_direct": false, "least_direct_gap_eV": 1.09, "density_g_per_cm3": 6.22, "volume_Å3_per_atom": 23.78, "magnetic_order_without_4f_moments": "none", "dimensions_of_bonding": 3, "is_polar": false, "nearest_neighbours_Å": {"Cu–Se": 2.44, "Dy–Se": 2.79, "K–Se": 3.27}, "neighbours": {"K": "8 Se (7 at 3.27 to 3.49 and 1 at 3.98 Å) and 3 Cu (2 at 3.81 and 1 at 3.90 Å) [1 more Se at 4.54 Å]", "Dy1": "6 Se (1 at 2.81, 3 at 2.83 and 2 at 2.91 Å) and 5 Cu (2 at 3.29, 2 at 3.35 and 1 at 3.36 Å) [DySe₆ octahedron, angles 87 to 93°]", "Dy2": "6 Se at 2.79 to 2.92 Å [DySe₆ octahedron, angles 84 to 95°]", "Cu1": "4 Se (2 at 2.44, 1 at 2.46 and 1 at 2.60 Å) and 4 Dy (2 at 3.35 and 2 at 3.39 Å) [CuSe₄ tetrahedron, angles 108 to 114°]", "Cu2": "4 Se (2 at 2.45, 1 at 2.50 and 1 at 2.56 Å), 1 Cu at 2.58 Å and 3 Dy (2 at 3.29 and 1 at 3.36 Å) [CuSe₄ tetrahedron, angles 101 to 119°]", "Se1": "4 Dy at 2.92 Å and 2 K at 3.98 Å", "Se2": "2 Cu at 2.45 Å (113° apart), 3 Dy (1 at 2.83 and 2 at 2.91 Å) and 1 K at 3.27 Å", "Se3": "1 Cu at 2.46 Å, 3 Dy (2 at 2.84 and 1 at 2.90 Å) and 2 K at 3.30 Å", "Se4": "2 Cu at 2.44 Å (114° apart), 2 Dy at 2.79 and 2.81 Å and 2 K at 3.29 Å", "Se5": "3 Cu (1 at 2.50, 1 at 2.56 and 1 at 2.60 Å), 2 Dy at 2.83 Å and 2 K at 3.49 Å"}, "lowest_mixture_of_other_formulas": [{"formula": "KDy2CuSe4", "space_group": "Cmcm", "share_of_atoms": 0.842, "formation_energy_eV_per_atom": -1.769, "structure_is_by_analogy": true}, {"formula": "Cu3Se2", "space_group": "P-42_1m", "share_of_atoms": 0.132, "formation_energy_eV_per_atom": -0.191, "structure_is_from": "the Materials Project"}, {"formula": "Cu", "share_of_atoms": 0.026}], "energy_above_that_mixture_meV_per_atom": 5}, "structure": {"cell": {"a": 14.223, "b": 4.092, "c": 16.445, "beta": 109.27}, "sites": [["K", "4i", 0.0321, 0, 0.7683], ["Dy", "4i", 0.2329, 0, 0.604], ["Dy", "4i", 0.345, 0, 0.9443], ["Cu", "4i", 0.2408, 0, 0.2286], ["Cu", "4i", 0.4265, 0, 0.5293], ["Se", "2a", 0, 0, 0], ["Se", "4i", 0.1353, 0, 0.4236], ["Se", "4i", 0.3015, 0, 0.1046], ["Se", "4i", 0.3548, 0, 0.7776], ["Se", "4i", 0.3922, 0, 0.3703]], "relaxed_in": "r²SCAN", "before_relaxation": {"source": "a calculated one from the Materials Project", "space_group": "C2/m", "cell": {"a": 14.331, "b": 4.115, "c": 16.52, "beta": 109.37}, "sites": [["K", "4i", 0.0327, 0, 0.7694], ["Dy", "4i", 0.2318, 0, 0.6032], ["Dy", "4i", 0.345, 0, 0.9437], ["Cu", "4i", 0.2402, 0, 0.2286], ["Cu", "4i", 0.4244, 0, 0.5287], ["Se", "2a", 0, 0, 0], ["Se", "4i", 0.1352, 0, 0.422], ["Se", "4i", 0.3014, 0, 0.1043], ["Se", "4i", 0.3557, 0, 0.7771], ["Se", "4i", 0.3929, 0, 0.3703]]}}, "notes_on_the_results": {"notes": ["Through its 6 Se, Dy1 shares edges with 4 Dy and 5 Cu, and corners with 1 Dy (Dy–Se–Dy 142°) and 4 Cu. Through its 6 Se, Dy2 shares edges with 5 Dy and 2 Cu, and corners with 3 Dy (Dy–Se–Dy 142 to 180°) and 1 Cu. Through its 4 Se, Cu1 shares edges with 4 Dy, and corners with 1 Dy and 4 Cu (Cu–Se–Cu 114 to 160°). Through its 4 Se, Cu2 shares edges with 3 Dy and 1 Cu, and corners with 4 Dy and 4 Cu (Cu–Se–Cu 113 to 160°). That count leaves out K.", "The relaxed crystal is itself among the listed phases, one from the Materials Project, and the Materials Project or the COD lists a sample in its space group.", "No moments survive from a start with parallel spins.", "The band gap is indirect, from Γ to the zone-boundary point k = (1, 0, 0). The least direct gap lies at the zone-boundary point k = (1, 0, 0). Here k is in the reciprocal axes of the conventional cell."]}, "run_times": {"relaxation_and_ground_state": ["The learned potential PET-OMat, first guess at the structure, which DFT may not use (19 atoms): 11 s on 4 vCPUs (AMD EPYC).", "Our DFT code, r²SCAN single point (19 atoms, 36 k-points, spin-polarised): 11 s on 16 vCPUs (AMD EPYC).", "Our DFT code, r²SCAN single point (19 atoms, 108 k-points): 32 s on 4 vCPUs (Intel Xeon 6975P-C).", "Our DFT code, r²SCAN relaxation (19 atoms, 54 k-points, 5 steps): 4 s on one H100 GPU.", "Our DFT code, r²SCAN single point with band energies, 2 runs (19 atoms, 60 k-points): 26 s (bands at 10 k-points) and 60 s (bands at 112 k-points) on 4 vCPUs (Intel Xeon 6975P-C).", "Together these used 12 vCPU-minutes and 4 s of an H100."]}}